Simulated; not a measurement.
{"material": "amorphous SiO₂/largely crystalline HfO₂ with an oxide layer of 50% Ca and 50% Ce, at 10.9×10¹⁴ cations/cm²", "family": "thinner and thicker dipole layers between amorphous silica and largely crystalline hafnia", "design": {"dopant": "Ca", "codopant": "Ce", "share": 50, "cations": 12}, "added_cations_1e14_per_cm2": {"Ca": 5.44, "Ce": 5.44}, "method": "Learned potentials made this structure. NEP89 quenched the two films, and PET-MAD relaxed them, and then, with every mass set to 25 u, melted the middle of the stack at 5000 K, held it at 3200 K for 4.5 ps, cooled it to 1400 K in 9 ps and then to 100 K, and relaxed it. r²SCAN at 500 eV (PAW, Γ point, dipole correction) then relaxed it for up to 12 steps, towards 0.12 eV/Å. Atoms tagged 0 stayed where the potentials put them, and those tagged 2 moved as one body. The undoped stacks' and crystalline oxides' values were calculated beforehand in the DFT code, with the same PAW files. A threshold shift is the vacuum step of a blank, which is the same stack with a layer of HfO₂, less this stack's. The blank's layer has as many cations as this one. What HSE06 adds to the blank is taken from a blank with eight. No cell was tested for whether bonds still join the silica to the hafnia.", "check_against_measurements": "At this dose the method failed its check. With La, Al and Y, mean shifts from the blank were 0.37 V off, where predicting no shift gives 0.29, though the three came out in the measured order. From the stack with no layer, which wasn't the check's zero, they were 0.20 V off. The measured values were interpolated or scaled from other doses, and the other elements and quantities are unchecked at this one. No measured shift was compared for Ca. No measured shift was compared for Ce.", "limits": "There is no silicon channel, gate metal or fixed charge, and the layer was put at the interface by hand. The potentials have no explicit long-range electrostatics. PET-MAD's energies favour large dipoles more than r²SCAN's do, so it probably exaggerates differences between layers. The slab's free faces can set its gap. The melt's height is fixed by an assumed volume for each oxide, which the added thickness mostly repeats.", "note": "This is one small glass. Its step scatters from glass to glass by 0.6 to 1.2 V, depending on the layer, so only the mean of many is a prediction. A state's shares are as the DFT code divides it among the atoms, and another division would give other shares.", "zero_of_the_shifts": "The blank only adds HfO₂ to HfO₂, which should shift nothing, yet its vacuum step lies 0.41 ± 0.05 V from that of the stack with no layer, for an unknown cause. So the zero of these shifts is unsure by about that much, and those from the blank were mostly more negative than the measured ones.", "threshold_shift_of_all_cells_V": {"mean": -0.842, "standard_error": 0.06, "cells": 122, "mean_from_the_stack_with_no_layer": -0.416}, "r2SCAN": {"vacuum_step_hafnia_less_silica_eV": -1.651, "slab_gap_eV": 1.554, "highest_filled_state_shares": {"Si": 0.04, "O": 0.9, "Hf": 0.0, "Ce": 0.05, "Ca": 0.01}, "lowest_empty_state_shares": {"Si": 0.0, "O": 0.03, "Hf": 0.0, "Ce": 0.97, "Ca": 0.0}, "threshold_shift_V": -0.284, "largest_force_left_eV_per_angstrom": 0.095, "dopants": {"Ca": {"effective_coordination_number": 4.64, "oxygen_bond_angstrom": 2.337, "share_of_its_oxygens_on_Si": 0.62, "share_of_its_oxygens_on_Hf": 0.35}, "Ce": {"effective_coordination_number": 5.45, "oxygen_bond_angstrom": 2.253, "share_of_its_oxygens_on_Si": 0.5, "share_of_its_oxygens_on_Hf": 0.36}}, "Si_O_Si_bridges": 38, "oxygens_on_one_Si": 20, "O_O_bonds": 0}, "structure_from_the_learned_potentials": {"cell_angstrom": [10.5, 10.5, 31.0], "elements": "Si O Si Si Si O O Si O O Si O O O O O Si O Si O O O O Si O Si Si O O O O Si O O O Si Si Si O O O Si Si Si Si O Si O O O O O O Si O O Si O O O O O O O O O Si O O Si O O Hf Hf O O O O Hf O Hf O O O O O O O Hf O O O O Hf Hf O O O Hf Hf O O Hf Hf O O O Hf O O O O O O O Hf Hf O Hf O O O O O O O O Hf O Hf O Hf Hf O O Hf O Hf O Hf O Hf Hf O Ce O O Ce O O Ce O Ce Ca O Ce Ca Ca O O O O O Ce Ca O O O Ca O O O O Ca", "tags": "000101000001100001110101011000110100001110110110101011000011010011101011212221211122111211212222122122212211221122212211112211121211211221221111111111111111111111111111111111", "positions_angstrom": [[4.517, 4.554, 6.415], [3.075, 4.313, 7.108], [4.161, 9.939, 6.432], [5.248, 9.801, 11.075], [8.043, 7.101, 6.498], [4.254, 0.501, 10.473], [4.951, 3.144, 5.758], [3.866, 0.668, 8.913], [1.1, 3.578, 8.775], [8.564, 9.489, 8.863], [5.426, 1.963, 6.775], [9.422, 0.35, 10.902], [1.008, 0.117, 12.755], [9.339, 2.092, 8.503], [1.422, 2.11, 6.668], [8.844, 5.83, 5.901], [1.598, 0.598, 7.248], [1.614, 9.125, 19.261], [6.468, 3.434, 13.239], [6.748, 10.205, 10.581], [9.036, 8.365, 6.56], [3.73, 6.022, 11.517], [6.899, 2.22, 7.341], [6.452, 4.155, 16.271], [2.257, 0.732, 8.727], [5.063, 6.879, 11.011], [8.304, 9.762, 10.426], [7.51, 6.721, 7.995], [4.508, 1.939, 8.129], [8.569, 0.456, 6.606], [10.156, 7.762, 13.331], [8.78, 8.543, 13.014], [5.689, 4.797, 7.522], [3.448, 9.343, 14.799], [2.621, 10.382, 6.213], [6.006, 6.187, 8.294], [9.541, 4.578, 6.617], [8.461, 1.982, 7.122], [4.734, 8.372, 10.446], [5.748, 6.002, 9.845], [8.497, 8.462, 11.399], [9.264, 9.726, 7.396], [3.938, 4.997, 12.83], [10.382, 0.873, 16.205], [1.624, 3.633, 7.222], [9.807, 4.785, 13.151], [10.019, 0.59, 12.414], [5.227, 0.574, 5.96], [4.056, 1.413, 15.045], [0.638, 4.596, 6.357], [2.521, 4.366, 13.197], [5.017, 7.252, 7.573], [8.934, 10.18, 13.327], [4.33, 10.481, 15.637], [9.304, 4.631, 8.25], [4.519, 5.859, 5.424], [5.155, 7.275, 5.947], [0.322, 10.137, 7.441], [6.699, 4.355, 14.61], [4.205, 10.168, 17.24], [6.736, 7.377, 5.563], [7.711, 7.931, 14.049], [4.384, 8.617, 5.525], [4.37, 9.854, 8.072], [5.652, 3.875, 19.325], [9.823, 3.714, 10.697], [9.257, 3.6, 12.23], [8.979, 3.137, 6.1], [7.64, 3.786, 12.183], [10.008, 3.449, 9.135], [6.035, 7.019, 12.258], [10.486, 0.987, 17.838], [3.719, 2.966, 24.056], [2.021, 5.316, 21.416], [8.962, 1.556, 23.571], [3.721, 1.594, 25.53], [1.972, 4.084, 23.754], [7.45, 10.423, 17.853], [0.22, 2.97, 24.051], [7.228, 3.504, 21.961], [5.338, 10.48, 21.569], [1.938, 1.962, 19.455], [5.468, 1.556, 23.57], [3.717, 6.854, 25.501], [2.976, 6.372, 17.573], [4.997, 4.632, 16.811], [8.869, 9.252, 20.434], [1.974, 9.341, 23.742], [5.409, 7.249, 21.133], [7.954, 7.693, 17.828], [7.22, 4.415, 25.575], [0.325, 2.968, 21.91], [3.716, 4.412, 25.576], [0.223, 8.224, 24.022], [5.468, 5.562, 25.14], [8.968, 4.081, 23.759], [5.582, 7.451, 16.176], [3.725, 9.65, 25.56], [8.972, 0.3, 25.148], [1.361, 7.122, 18.432], [5.467, 4.082, 23.764], [0.222, 4.414, 25.569], [7.222, 8.221, 24.026], [5.354, 3.514, 21.221], [0.219, 6.854, 25.494], [5.465, 6.809, 23.548], [3.462, 3.067, 21.936], [9.104, 7.253, 21.273], [5.477, 9.339, 23.745], [1.972, 6.814, 23.544], [5.534, 1.611, 20.54], [10.489, 5.442, 21.435], [7.217, 1.596, 25.532], [0.224, 9.652, 25.56], [0.222, 1.595, 25.521], [9.019, 0.331, 21.681], [3.724, 8.222, 24.024], [7.217, 6.854, 25.503], [8.736, 5.816, 18.399], [3.857, 8.264, 21.945], [9.494, 2.092, 15.652], [8.733, 1.844, 20.53], [8.964, 6.811, 23.545], [7.226, 9.651, 25.565], [8.084, 5.685, 20.387], [4.369, 5.424, 21.148], [7.177, 10.49, 22.224], [1.971, 5.562, 25.133], [1.756, 6.917, 14.612], [7.217, 2.968, 24.057], [5.387, 6.779, 19.132], [4.257, 5.226, 18.666], [8.969, 5.562, 25.135], [5.571, 9.122, 20.14], [7.193, 7.721, 21.924], [5.475, 0.3, 25.149], [1.975, 1.558, 23.569], [9.065, 3.855, 21.085], [8.972, 9.339, 23.743], [1.975, 0.3, 25.146], [2.128, 7.013, 20.462], [1.92, 1.704, 21.371], [1.95, 9.006, 21.202], [0.267, 8.154, 22.004], [9.348, 9.354, 18.268], [4.984, 9.818, 12.643], [2.331, 4.618, 19.583], [0.77, 3.388, 18.177], [0.668, 8.344, 17.003], [6.642, 1.898, 13.655], [7.582, 0.937, 15.309], [9.967, 7.237, 19.38], [5.913, 8.694, 17.789], [8.587, 5.896, 14.693], [9.148, 3.847, 19.054], [5.386, 7.945, 14.134], [2.903, 5.12, 15.576], [1.068, 6.0, 12.64], [5.043, 3.809, 12.561], [9.712, 2.141, 12.767], [0.102, 5.588, 17.595], [4.404, 5.926, 14.071], [1.345, 0.457, 15.688], [1.17, 8.795, 14.865], [7.106, 2.017, 18.835], [3.239, 0.161, 21.411], [0.612, 0.157, 21.529], [6.761, 2.6, 16.63], [3.183, 0.936, 13.092], [5.922, 9.971, 15.419], [7.688, 5.108, 16.783], [2.048, 3.366, 16.774], [9.411, 10.047, 15.96], [2.251, 0.348, 17.963]]}, "structure_after_r2SCAN": {"cell_angstrom": [10.5, 10.5, 31.0], "elements": "Si O Si Si Si O O Si O O Si O O O O O Si O Si O O O O Si O Si Si O O O O Si O O O Si Si Si O O O Si Si Si Si O Si O O O O O O Si O O Si O O O O O O O O O Si O O Si O O Hf Hf O O O O Hf O Hf O O O O O O O Hf O O O O Hf Hf O O O Hf Hf O O Hf Hf O O O Hf O O O O O O O Hf Hf O Hf O O O O O O O O Hf O Hf O Hf Hf O O Hf O Hf O Hf O Hf Hf O Ce O O Ce O O Ce O Ce Ca O Ce Ca Ca O O O O O Ce Ca O O O Ca O O O O Ca", "tags": "000101000001100001110101011000110100001110110110101011000011010011101011212221211122111211212222122122212211221122212211112211121211211221221111111111111111111111111111111111", "positions_angstrom": [[4.517, 4.554, 6.415], [3.075, 4.313, 7.108], [4.161, 9.939, 6.432], [5.234, 9.805, 11.103], [8.043, 7.101, 6.498], [4.284, 0.511, 10.46], [4.951, 3.144, 5.758], [3.866, 0.668, 8.913], [1.1, 3.578, 8.775], [8.564, 9.489, 8.863], [5.426, 1.963, 6.775], [9.437, 0.351, 10.925], [1.046, 0.106, 12.785], [9.339, 2.092, 8.503], [1.422, 2.11, 6.668], [8.844, 5.83, 5.901], [1.598, 0.598, 7.248], [1.769, 9.245, 19.377], [6.558, 3.452, 13.34], [6.766, 10.134, 10.636], [9.036, 8.365, 6.56], [3.788, 6.011, 11.601], [6.899, 2.22, 7.341], [6.589, 4.232, 16.362], [2.257, 0.732, 8.727], [5.078, 6.898, 11.042], [8.335, 9.742, 10.448], [7.51, 6.721, 7.995], [4.508, 1.939, 8.129], [8.569, 0.456, 6.606], [10.184, 7.755, 13.467], [8.837, 8.564, 13.069], [5.689, 4.797, 7.522], [3.523, 9.43, 14.898], [2.621, 10.382, 6.213], [6.006, 6.187, 8.294], [9.541, 4.578, 6.617], [8.461, 1.982, 7.122], [4.675, 8.381, 10.496], [5.736, 6.033, 9.851], [8.598, 8.461, 11.444], [9.264, 9.726, 7.396], [4.027, 5.005, 12.921], [10.507, 0.979, 16.216], [1.624, 3.633, 7.222], [9.905, 4.803, 13.154], [10.06, 0.593, 12.431], [5.227, 0.574, 5.96], [4.19, 1.48, 15.149], [0.638, 4.596, 6.357], [2.612, 4.391, 13.324], [5.017, 7.252, 7.573], [8.996, 10.195, 13.371], [4.448, 10.542, 15.722], [9.304, 4.631, 8.25], [4.519, 5.859, 5.424], [5.155, 7.275, 5.947], [0.322, 10.137, 7.441], [6.8, 4.398, 14.695], [4.339, 10.244, 17.327], [6.736, 7.377, 5.563], [7.732, 7.974, 14.083], [4.384, 8.617, 5.525], [4.37, 9.854, 8.072], [5.806, 3.96, 19.433], [9.831, 3.711, 10.698], [9.33, 3.614, 12.25], [8.979, 3.137, 6.1], [7.712, 3.802, 12.262], [10.008, 3.449, 9.135], [6.071, 7.103, 12.265], [10.616, 1.102, 17.851], [3.87, 3.088, 24.155], [2.151, 5.395, 21.533], [9.113, 1.677, 23.67], [3.872, 1.715, 25.63], [2.123, 4.206, 23.853], [7.59, 10.53, 17.872], [0.371, 3.091, 24.151], [7.378, 3.631, 22.056], [5.491, 10.565, 21.664], [2.076, 2.011, 19.541], [5.618, 1.677, 23.669], [3.868, 6.975, 25.6], [3.113, 6.444, 17.702], [5.142, 4.716, 16.924], [9.025, 9.375, 20.51], [2.125, 9.462, 23.841], [5.566, 7.352, 21.221], [8.12, 7.802, 17.883], [7.37, 4.536, 25.674], [0.503, 3.117, 21.984], [3.867, 4.533, 25.676], [0.374, 8.346, 24.122], [5.618, 5.684, 25.239], [9.119, 4.203, 23.859], [5.636, 7.532, 16.25], [3.876, 9.772, 25.66], [9.123, 0.421, 25.247], [1.511, 7.24, 18.554], [5.618, 4.203, 23.863], [0.372, 4.536, 25.668], [7.373, 8.342, 24.126], [5.502, 3.611, 21.326], [0.37, 6.975, 25.593], [5.616, 6.93, 23.647], [3.597, 3.201, 22.035], [9.256, 7.374, 21.352], [5.628, 9.46, 23.844], [2.123, 6.935, 23.643], [5.687, 1.709, 20.658], [10.623, 5.57, 21.523], [7.368, 1.718, 25.631], [0.375, 9.773, 25.66], [0.372, 1.717, 25.62], [9.166, 0.437, 21.784], [3.874, 8.343, 24.123], [7.368, 6.976, 25.602], [8.893, 5.92, 18.464], [4.023, 8.373, 22.041], [9.584, 2.167, 15.659], [8.886, 1.95, 20.628], [9.114, 6.932, 23.644], [7.377, 9.772, 25.665], [8.235, 5.802, 20.452], [4.536, 5.528, 21.218], [7.327, 10.593, 22.344], [2.122, 5.684, 25.232], [1.893, 6.998, 14.661], [7.368, 3.089, 24.156], [5.553, 6.87, 19.218], [4.41, 5.317, 18.787], [9.12, 5.683, 25.234], [5.718, 9.224, 20.216], [7.343, 7.827, 22.016], [5.625, 0.421, 25.248], [2.126, 1.679, 23.668], [9.208, 3.973, 21.172], [9.123, 9.46, 23.842], [2.126, 0.421, 25.245], [2.275, 7.104, 20.573], [2.075, 1.805, 21.461], [2.104, 9.111, 21.313], [0.412, 8.27, 22.102], [9.499, 9.472, 18.328], [4.954, 9.863, 12.673], [2.47, 4.688, 19.708], [0.934, 3.488, 18.283], [0.846, 8.49, 17.116], [6.747, 1.925, 13.776], [7.677, 0.975, 15.44], [10.111, 7.354, 19.456], [6.04, 8.755, 17.852], [8.673, 5.944, 14.683], [9.329, 3.959, 19.144], [5.426, 8.002, 14.168], [3.041, 5.217, 15.697], [1.178, 6.034, 12.724], [5.13, 3.817, 12.66], [9.802, 2.154, 12.772], [0.266, 5.701, 17.686], [4.523, 5.954, 14.138], [1.466, 0.578, 15.678], [1.246, 8.869, 14.937], [7.237, 2.096, 18.936], [3.394, 0.27, 21.545], [0.761, 0.271, 21.652], [6.898, 2.684, 16.738], [3.19, 0.99, 13.253], [6.019, 10.015, 15.468], [7.831, 5.197, 16.85], [2.192, 3.433, 16.858], [9.566, 10.123, 16.0], [2.366, 0.432, 18.008]]}, "run_times": ["melt and quench of 2 cells with the learned potential PET-MAD, 64 runs (174 atoms): 2,897 to 6,172 s each on 4 vCPUs (AMD EPYC, Intel Xeon).", "r²SCAN relaxation, 128 runs (174 atoms): 492 to 6,508 s each on 16 vCPUs (AMD EPYC, Intel Xeon).", "HSE06 single point, 3 runs (174 atoms): 1,021 to 1,399 s each on 16 vCPUs (Intel Xeon)."]}